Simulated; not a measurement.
{"formula": "NbFe4Au", "space_group": "F-43m", "property": "electric field gradients and quadrupole couplings", "method": {"name": "r²SCAN", "program": "dft", "known_error": "In our tests on 74 crystals, none a known magnet or with a U, 83 quadrupole couplings lay typically 10% from the measured ones, but small ones can be far off, and in four salts with nearly degenerate d orbitals Fe's Mössbauer splittings were mostly 1.6 to 3 times too large."}, "notes": ["The gradients are for atoms at rest. Vzz is the tensor's principal value of largest size.", "Spin–orbit coupling is left out, which can move the gradients at and beside Au. In our tests it moved some heavy elements' by next to nothing, and Bi's in Bi₂Se₃ by over half.", "The gradients are those of the magnetic state, whose order, uneven filling of the orbitals or slight distortion can give a site a gradient or an asymmetry that the structure's symmetry forbids. Where it makes a site's atoms differ, the largest is given.", "The remaining notes are on the crystal's structure and ground state.", "r²SCAN puts the magnetic metals Cr, Fe and Co too low in energy beside many of their compounds, so one that has been made can seem unstable, most of all where that element is among its competing phases.", "r²SCAN can give a metal moments that are too large, or that the real one lacks, and can choose the wrong order."], "structure": {"cell": {"a": 6.87}, "sites": [["Nb", "4a", 0, 0, 0], ["Fe", "16e", 0.6261, 0.6261, 0.6261], ["Au", "4c", 0.25, 0.25, 0.25]], "relaxed_in": "r²SCAN", "starting_structure": "a calculated one from the Open Quantum Materials Database"}, "values": {"sites": {"Nb": {"Vzz_1e21_V_per_m2": 0.0}, "Fe": {"Vzz_1e21_V_per_m2": -7.79, "asymmetry": 0.0, "Vzz_axis": "along ⟨111⟩"}, "Au": {"Vzz_1e21_V_per_m2": 0.0}}}, "ground_state": {"method": "r²SCAN", "program": "dft", "energy_above_hull_meV_per_atom": 35, "magnetic_order": "ferrimagnetic"}, "notes_on_the_results": {"notes": ["Among the atoms of Fe, Vzz lies along 4 different directions.", "By Löwdin's projections, Fe's d orbitals hold 6.78 electrons, and dxy + dx²−y² − (dxz + dyz)/2 − dz² is −0.14, with z along the axis of Vzz. These counts move charge from anions to cations, so they compare only between sites with like neighbours, and to about 0.03 electron. A positive imbalance makes Vzz more positive, but uneven p orbitals, which aren't counted, often outweigh it."]}, "run_times": {"this_property": ["r²SCAN single point with electric field gradients (6 atoms, 17×17×17 k-mesh, spin-polarised): 35 s on 16 vCPUs (AMD EPYC).", "r²SCAN single point with electric field gradients (6 atoms, 13×13×13 k-mesh, spin-polarised): 82 s on 4 vCPUs (AMD EPYC).", "r²SCAN single point (6 atoms, 10×10×10 k-mesh, spin-polarised): 43 s on 4 vCPUs (AMD EPYC).", "Together these used 18 vCPU-minutes."]}}